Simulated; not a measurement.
{"formula": "Fe9Ti7O24", "space_group": "P1", "property": "band gap and magnetic moments under pressure", "method": {"name": "r²SCAN+U (U = 2.5 eV on Fe and 1.4 eV on Ti), from cells of slightly less and more volume with the shape and atoms relaxed, at 0 K", "program": "dft", "known_error": "In our tests of r²SCAN on nine mostly stiff crystals without moments, the gap's dE/d ln V was on average 1.0 eV from the measured one and its dE/dP 7 meV per GPa, though a soft crystal's error per GPa can be many times that, and those tests say nothing of a magnet's slopes."}, "notes": ["The remaining notes are on the crystal's structure and ground state.", "In our tests on oxides, the gap in r²SCAN with a U missed measured ones by 0.5 eV on average, and was about as often too wide as too narrow.", "r²SCAN+U can choose the wrong magnetic order, or give one to a crystal that really has none."], "caution": "The crystal's structure or ground state is in some doubt; see the notes after the results.", "values": {"gap_slope_with_pressure_meV_per_GPa": -17.7, "gap_slope_with_log_volume_eV": 3.23, "least_direct_gap_slope_with_log_volume_eV": 2.96, "log_moment_slope_with_log_volume": 0.09, "hydrostatic_bulk_modulus_GPa": 183}, "structure": {"cell": {"a": 5.103, "b": 5.52, "c": 15.081, "alpha": 83.64, "beta": 90.34, "gamma": 90.99}, "sites": [["Fe", "1a", 0, 0, 0], ["Fe", "1a", -0.0025, 0.0003, 0.7459], ["Fe", "1a", 0.0043, 0.5833, 0.6465], ["Fe", "1a", 0.0154, 0.5729, 0.1464], ["Fe", "1a", 0.0041, 0.0045, 0.4989], ["Fe", "1a", 0.5017, 0.0822, 0.3927], ["Fe", "1a", 0.499, 0.5048, 0.7502], ["Fe", "1a", 0.5083, 0.5019, 0.2486], ["Fe", "1a", 0.5194, 0.5035, 1.0026], ["Ti", "1a", 0.0105, 0.5752, 0.8967], ["Ti", "1a", 0.0031, -0.0066, 0.249], ["Ti", "1a", 0.0034, 0.5851, 0.3949], ["Ti", "1a", 0.5044, 0.0835, 0.145], ["Ti", "1a", 0.5012, 0.5034, 0.4989], ["Ti", "1a", 0.513, 0.0794, 0.8931], ["Ti", "1a", 0.51, 0.0886, 0.6429], ["O", "1a", 0.1401, 0.6417, 0.2804], ["O", "1a", 0.1475, 0.641, 0.7829], ["O", "1a", 0.1794, 0.9388, 0.1259], ["O", "1a", 0.1764, 0.9468, 0.6283], ["O", "1a", 0.1898, 0.3109, 0.4449], ["O", "1a", 0.2011, 0.3016, 0.9417], ["O", "1a", 0.306, 0.7679, 0.4509], ["O", "1a", 0.3294, 0.7934, 0.9425], ["O", "1a", 0.3424, 0.1259, 0.2683], ["O", "1a", 0.3515, 0.1281, 0.7805], ["O", "1a", 0.3832, 0.436, 0.1201], ["O", "1a", 0.3682, 0.4366, 0.6149], ["O", "1a", 0.6304, 0.1355, 0.0243], ["O", "1a", 0.6322, 0.1438, 0.5266], ["O", "1a", 0.667, 0.4522, 0.3749], ["O", "1a", 0.6818, 0.4283, 0.8771], ["O", "1a", 0.6948, 0.8175, 0.6928], ["O", "1a", 0.7043, 0.8172, 0.1917], ["O", "1a", 0.8044, 0.2872, 0.6989], ["O", "1a", 0.8236, 0.2701, 0.198], ["O", "1a", 0.8306, 0.9404, 0.8671], ["O", "1a", 0.8326, 0.6435, 0.5169], ["O", "1a", 0.8666, 0.6416, 0.0161], ["O", "1a", 0.869, 0.9399, 0.3636]], "relaxed_in": "r²SCAN+U (U = 2.5 eV on Fe and 1.4 eV on Ti)", "starting_structure": "a calculated one from the Materials Project"}, "ground_state": {"method": "r²SCAN+U", "program": "dft", "energy_above_hull_meV_per_atom": 15, "band_gap_eV": 1.08, "magnetic_order": "ferrimagnetic", "kind_of_order_is_decided_in_this_method": false}, "notes_on_the_results": {"notes": ["With 2% less and more volume (steps of 0.02 in ln V), and the shape and atoms relaxed, in the same magnetic order, the pressure changes by +3.83 and −3.47 GPa, which is a bulk modulus of 183 GPa. Each 1% of volume changes a by 0.27%, b by 0.40% and c by 0.35%, and the angles too.", "The r²SCAN+U gap changes by −62 meV when squeezed and by +67 meV when stretched, so dE/d ln V is 3.23 eV and dE/dP is −17.7 meV per GPa.", "The least direct gap changes by −56 meV when squeezed and by +63 meV when stretched, so its dE/d ln V is 2.96 eV and its dE/dP is −16.2 meV per GPa.", "The integral of the spin density's size, which is 0.91 μB per atom, changes by −0.18% when squeezed and by +0.17% when stretched, so d ln m/d ln V is 0.09. The net moment doesn't change.", "The remaining notes are on the crystal's structure and ground state.", "Another structure of this formula, one from the Materials Project in space group P1 too but with its atoms arranged differently, lies 6 meV per atom below the crystal.", "The magnetic order is undecided, since the lowest states are too close to rank with confidence."]}, "run_times": {"this_property": ["r²SCAN+U relaxation in a fixed cell, 11 runs (40 atoms, 100 k-points, spin-polarised): from 7.6 min (4 steps) to 42 min (7 steps) on 16 vCPUs, summing to 3.9 h.", "r²SCAN+U single point with band energies, 3 runs (40 atoms, 100 k-points, bands at 53 k-points, spin-polarised): 3.7 to 6.8 min each on 16 vCPUs (Intel Xeon), summing to 16 min.", "Together these used 66 vCPU-hours."]}}